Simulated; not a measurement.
{"formula": "MgPdAu6", "space_group": "Fmmm", "property": "Bader charges", "method": {"name": "r²SCAN, with Bader's analysis of the density", "program": "our DFT code", "known_error": "In our tests on over 100 crystals, our DFT code's and VASP's mean charges of an element differed by 0.01 e in the median, and by about 0.3 e at most, in perchlorates, where our DFT code's match a calculation with all the electrons."}, "notes": ["Sites are numbered by element in the order of the structure's list, and are given only where an element's atoms differ by 0.05 e or more.", "A Bader charge is not an oxidation state: in a salt it's usually smaller, and in an alloy it also counts how the atoms share the space.", "Our own script averages the atoms' charges, and gives any maximum of the density on a bond between two like atoms of a non-metal or metalloid to those atoms.", "Electrons between the atoms, as in an electride, count as an atom's unless the density has a maximum there.", "The values leave out spin–orbit coupling."], "caution": "The crystal's structure or ground state is in some doubt; see the notes after the results.", "structure": {"cell": {"a": 5.768, "b": 8.113, "c": 11.663}, "sites": [["Mg", "4a", 0, 0, 0], ["Pd", "4b", 0, 0, 0.5], ["Au", "8i", 0, 0, 0.2518], ["Au", "16j", 0.25, 0.25, 0.1219]], "relaxed_in": "r²SCAN", "starting_structure": "a calculated one from the Alexandria database"}, "values": {"mean_charges_e": {"Mg": 1.65, "Pd": -0.13, "Au": -0.25}, "charges_of_unlike_sites_e": {"Au1": -0.15, "Au2": -0.3}, "mean_basin_volumes_Å3": {"Mg": 5.6, "Pd": 16.8, "Au": 19.0}}, "ground_state": {"method": "r²SCAN", "program": "our DFT code", "energy_above_hull_meV_per_atom": 19, "magnetic_order": "none"}, "notes_on_the_results": {"notes": ["The remaining notes are on the crystal's structure and ground state.", "Another structure of this formula, one built by analogy with a form of MgPtAu₆, in space group I4/mmm, lies 13 meV per atom below the crystal."]}, "run_times": {"this_property": ["Our DFT code, r²SCAN single point with Bader charges (8 atoms, 720 k-points): 34 s on 4 vCPUs (AMD EPYC)."]}}